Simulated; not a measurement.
{"material": "amorphous Al₅₄Mg₄₆ oxynitride with 29% N", "family": "silicate glasses and oxynitrides", "design": {"base": "Al", "second": "Mg", "second_percent": 46, "third": null, "third_percent": 0, "fourth": null, "fourth_percent": 0, "nitrogen": 29}, "nominal_atomic_percent": {"Al": 25.6, "Mg": 21.81, "N": 15.25, "O": 37.34}, "method": "The learned potential PET-MAD-S 1.6 cooled 6 melts of about 98 atoms (starting temperature 3600 to 3900 K) at 79 to 86 K/ps, with its pressure corrected to DFT's, to 45% of their starting temperature, and then to 300 K in a few ps. r²SCAN+rVV10 then relaxed each glass's atoms and volume at 0 K. Springs kept the hot anions from pairing. So fast a quench leaves more disorder than a real glass has, and the composition may really crystallise or unmix. VASP then calculated the cells in r²SCAN+rVV10 at one k-point, without spin. A cell counts as relaxed if no force is over 0.15 eV/Å. A learned potential proposes how the ions follow a strain or a field, and directions in which it slides are pinned. That can leave one cell's modulus a fifth too high. The moduli are Voigt's averages, an upper bound. Neighbours are counted within 1.32 times the cation's usual distance to its three nearest anions, and their means are over the cations. The mean bond length averages each kind of bond's median. The formation energy is from the elements' crystals and molecules, whose runs had their own cutoff and k-meshes, with no correction. The electrons' responses are plain r²SCAN's. The spectrum is of independent electrons on a finer mesh, with the empty bands raised by HSE06's shift. Tauc's line is fitted where α is 30,000 to 200,000 per cm, and no gap is given where it ends well below the cells' lowest transitions. The index is at 633 nm, from ε∞ in a finite field, with that spectrum's dispersion.", "check_against_measurements": {"summary": "Against measurements on dense films and bulk glasses of oxides and oxynitrides, this method's mean error, and its root-mean-square error in a change, were: density 1% low and 5% (45 cases); Young's modulus 18% low and 21% (29 cases); index 1% high and 3% (34 cases); dielectric constant κ 3% low and 37% (76 cases); Tauc gap 13% low and 23% (31 cases, and 1 with no value). Over amorphous materials of all sorts, they were 1% high and 2% for 50 bond lengths, and 1% high and 13% for 53 coordination numbers. No formation energy or thermal conductivity was compared.", "properties": {"density": {"bar": "met", "least_change_taken_as_resolved": "12%"}, "Young's modulus": {"bar": "missed, with an error in a change of 21% (23% among films), against a bar of 11% and 64% for predicting no change", "least_change_taken_as_resolved": "26%"}, "refractive index": {"bar": "missed, with an error in a change of 4.1% among films, against a bar of 3.5% and 19% for predicting no change", "least_change_taken_as_resolved": "7%"}, "dielectric constant κ": {"bar": "missed, with an error in a change of 37% (45% among films), against a bar of 15% and 90% for predicting no change", "least_change_taken_as_resolved": "45%"}, "Tauc gap": {"bar": "missed, with an error in a change of 23%, against a bar of 9% and 39% for predicting no change", "least_change_taken_as_resolved": "26%"}, "mean bond length": {"bar": "missed, with an error in a change of 2.7% among films, against a bar of 2% and 22% for predicting no change", "least_change_taken_as_resolved": "4%"}, "mean coordination number": {"bar": "missed, with an error in a change of 13% (15% among films), against a bar of 10% and 69% for predicting no change", "least_change_taken_as_resolved": "17%"}}}, "density_g_per_cm3": {"mean": 2.957, "standard_error": 0.022, "cells": 6}, "youngs_modulus_gpa": {"mean": 155.402, "standard_error": 4.058, "cells": 6}, "refractive_index": {"mean": 1.805, "standard_error": 0.006, "cells": 4}, "static_dielectric_constant": {"mean": 9.516, "standard_error": 0.208, "cells": 4}, "tauc_gap_ev": {"mean": 3.665, "standard_error": 0.084, "cells": 4}, "mean_coordination": {"mean": 4.326, "standard_error": 0.051, "cells": 6}, "mean_bond_length_angstrom": {"mean": 1.935, "standard_error": 0.004, "cells": 6}, "formation_energy_ev_per_atom": {"mean": -2.473, "standard_error": 0.004, "cells": 6}, "reuss_lower_bound_on_youngs_modulus_gpa": 147.468, "neighbours": {"Al": {"N": {"number": 1.58, "median_distance_angstrom": 1.861}, "O": {"number": 2.553, "median_distance_angstrom": 1.799}}, "Mg": {"N": {"number": 1.202, "median_distance_angstrom": 2.115}, "O": {"number": 3.349, "median_distance_angstrom": 2.03}}, "N": {"Al": {"number": 2.633, "median_distance_angstrom": 1.861}, "Mg": {"number": 1.722, "median_distance_angstrom": 2.115}}, "O": {"Al": {"number": 1.749, "median_distance_angstrom": 1.799}, "Mg": {"number": 1.973, "median_distance_angstrom": 2.03}}}, "spectrum": {"note": "Near and below the gap it includes the defect states that so fast a quench leaves.", "photon_energy_ev": [2.7, 3.2, 3.7, 4.2, 4.7, 5.2, 5.7, 6.2, 6.7], "epsilon_2": [0.0, 0.019, 0.032, 0.141, 0.285, 0.483, 0.684, 0.943, 1.3]}, "notes_on_the_results": {"remarks": ["HSE06's highest filled and lowest empty levels at Γ, which may be a defect's, lie 3.76, 3.21, 3.21, 4.06 eV apart in the cells. It puts the six levels on each side of the gap 0.88 eV further apart, on average, than r²SCAN does.", "Tauc's line is fitted to the cells' mean r²SCAN spectrum of independent electrons, raised by that much, where α is 30,000 to 200,000 cm⁻¹. α first reaches 10,000 cm⁻¹ at 4.10 eV and 100,000 cm⁻¹ at 5.75 eV.", "The cells' own indices are 1.802, 1.794, 1.822, 1.800, and those cells' mean density is 2.952 g/cm³."]}, "run_times": ["melt and quench on the learned potential PET-MAD-S 1.6 (with VASP's single points, to correct its pressure), 6 runs (97 to 99 atoms): 6,275 to 10,278 s each on 4 vCPUs (AMD EPYC).", "r²SCAN+rVV10 relaxation in VASP, 6 runs (97 to 99 atoms): 193 to 249 s each on 16 vCPUs (AMD EPYC, Intel Xeon).", "r²SCAN response to a field in VASP, 4 runs (97 to 99 atoms): 439 to 743 s each on 16 vCPUs (AMD EPYC, Intel Xeon).", "r²SCAN+rVV10 force constants in VASP, 4 runs (97 to 99 atoms): 367 to 680 s each on 16 vCPUs (AMD EPYC, Intel Xeon).", "r²SCAN+rVV10 elastic constants in VASP, 6 runs (97 to 99 atoms): 538 to 797 s each on 16 vCPUs (AMD EPYC, Intel Xeon).", "HSE06 levels in VASP, 4 runs (97 to 99 atoms): 114 to 140 s each on 16 vCPUs (AMD EPYC).", "r²SCAN optical spectrum in VASP, 4 runs (97 to 99 atoms): 273 to 536 s each on 16 vCPUs (AMD EPYC, Intel Xeon)."]}